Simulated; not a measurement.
{"formula": "Sr2Ca2Cu3GaO9", "space_group": "Ima2", "property": "electric field gradients and quadrupole couplings", "method": {"name": "r²SCAN", "program": "dft", "known_error": "In our tests on 74 crystals, none a known magnet or with a U, 83 quadrupole couplings lay typically 10% from the measured ones, but small ones can be far off, and in four salts with nearly degenerate d orbitals Fe's Mössbauer splittings were mostly 1.6 to 3 times too large."}, "notes": ["The gradients are for atoms at rest. Vzz is the tensor's principal value of largest size. A coupling is the size of eQVzz/h, for the isotope's tabulated quadrupole moment Q (Stone, IAEA, INDC(NDS)-0833, 2021). A site's number counts its element's sites in the structure's order.", "The gradients are those of the magnetic state, whose order, uneven filling of the orbitals or slight distortion can give a site a gradient or an asymmetry that the structure's symmetry forbids. Where it makes a site's atoms differ, the largest is given. An NQR line leaves out the hyperfine field of that order, which would split it.", "The remaining notes are on the crystal's structure and ground state.", "Without a U, r²SCAN can turn an insulating oxide or halide with moments into a metal.", "r²SCAN can give a metal moments that are too large, or that the real one lacks, and can choose the wrong order."], "caution": "Some of these results are doubtful; see the notes after them.", "values": {"sites": {"Sr": {"Vzz_1e21_V_per_m2": -4.08, "asymmetry": 0.47, "isotope": "87Sr", "quadrupole_coupling_size_MHz": 30.1, "highest_NQR_line_MHz": 4.92}, "Ca": {"Vzz_1e21_V_per_m2": -1.71, "asymmetry": 0.1, "isotope": "43Ca", "quadrupole_coupling_size_MHz": 1.69, "highest_NQR_line_MHz": 0.361}, "Cu1": {"Vzz_1e21_V_per_m2": -2.82, "asymmetry": 0.05, "Vzz_axis": "along a", "isotope": "63Cu", "quadrupole_coupling_size_MHz": 15.0, "highest_NQR_line_MHz": 7.5}, "Cu2": {"Vzz_1e21_V_per_m2": -10.3, "asymmetry": 0.04, "Vzz_axis": "along a", "isotope": "63Cu", "quadrupole_coupling_size_MHz": 54.9, "highest_NQR_line_MHz": 27.4}, "Ga": {"Vzz_1e21_V_per_m2": -9.0, "asymmetry": 0.37, "isotope": "69Ga", "quadrupole_coupling_size_MHz": 37.2, "highest_NQR_line_MHz": 19.0}, "O1": {"Vzz_1e21_V_per_m2": 6.79, "asymmetry": 0.93, "isotope": "17O", "quadrupole_coupling_size_MHz": 4.2, "highest_NQR_line_MHz": 1.12}, "O2": {"Vzz_1e21_V_per_m2": 14.2, "asymmetry": 0.31, "isotope": "17O", "quadrupole_coupling_size_MHz": 8.8, "highest_NQR_line_MHz": 2.59}, "O3": {"Vzz_1e21_V_per_m2": 15.5, "asymmetry": 0.24, "isotope": "17O", "quadrupole_coupling_size_MHz": 9.57, "highest_NQR_line_MHz": 2.84}, "O4": {"Vzz_1e21_V_per_m2": 15.5, "asymmetry": 0.25, "isotope": "17O", "quadrupole_coupling_size_MHz": 9.57, "highest_NQR_line_MHz": 2.84}, "O5": {"Vzz_1e21_V_per_m2": 7.74, "asymmetry": 0.15, "isotope": "17O", "quadrupole_coupling_size_MHz": 4.79, "highest_NQR_line_MHz": 1.43}}}, "structure": {"cell": {"a": 29.497, "b": 5.39, "c": 5.332}, "sites": [["Sr", "8c", 0.172, 0.0117, 0], ["Ca", "8c", 0.0556, 0.5011, 0.4988], ["Cu", "4a", 0, 0, 0.4989], ["Cu", "8c", 0.1117, 0.5001, 0.9982], ["Ga", "4b", 0.25, 0.5707, 0.0448], ["O", "4b", 0.25, 0.6112, 0.3973], ["O", "8c", 0.0005, 0.75, 0.2489], ["O", "8c", 0.105, 0.2487, 0.7493], ["O", "8c", 0.1072, 0.75, 0.7481], ["O", "8c", 0.192, 0.0362, 0.4802]], "relaxed_in": "r²SCAN", "starting_structure": "a calculated one from the Materials Project"}, "ground_state": {"method": "r²SCAN", "program": "dft", "energy_above_hull_meV_per_atom": 15, "magnetic_order": "antiferromagnetic", "kind_of_order_is_decided_in_this_method": false}, "notes_on_the_results": {"notes": ["By Löwdin's projections, Cu1's d orbitals hold 9.32 electrons, and dxy + dx²−y² − (dxz + dyz)/2 − dz² is −0.48, with z along the axis of Vzz; Cu2's d orbitals hold 9.28 electrons, and dxy + dx²−y² − (dxz + dyz)/2 − dz² is −0.53, with z along the axis of Vzz. These counts move charge from anions to cations, so they compare only between sites with like neighbours, and to about 0.03 electron. A positive imbalance makes Vzz more positive, but uneven p orbitals, which aren't counted, often outweigh it.", "At Sr, Ca, Ga, O1, O2, O3, O4 and O5, a coarser mesh of k-points may change the gradient by up to a quarter, or by 0.04 × 10²¹ V/m² where it is small.", "Where the asymmetry is near 1, Vzz's sign and axis say little.", "The remaining notes are on the crystal's structure and ground state.", "The magnetic order is undecided, since the lowest states are too close to rank with confidence."]}, "run_times": {"this_property": ["r²SCAN single point with electric field gradients, 2 runs (34 atoms, spin-polarised): 1.9 min (128 k-points) and 2.9 min (240 k-points) on 16 vCPUs (AMD EPYC).", "r²SCAN single point (34 atoms, 200 k-points, spin-polarised): 2.9 min on 16 vCPUs (AMD EPYC).", "Together these used 2.1 vCPU-hours."]}}